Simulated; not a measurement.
{"formula": "WNi2Rh", "space_group": "Pnma", "property": "electric field gradients and quadrupole couplings", "method": {"name": "r²SCAN", "program": "our DFT code", "known_error": "In our tests on 74 crystals, 83 quadrupole couplings of various elements lay typically 10% from the measured ones, and within 25% four times in five, though small ones can be far off."}, "notes": ["The gradients are for atoms at rest. Vzz is the tensor's principal value of largest size. A coupling is the size of eQVzz/h, for the isotope's tabulated quadrupole moment Q (Stone, IAEA, INDC(NDS)-0833, 2021). A site's number counts its element's sites in the structure's order.", "Spin–orbit coupling is left out, which can move the gradients at and beside W. In our tests it moved some heavy elements' by next to nothing, and Bi's in Bi₂Se₃ by over half.", "We haven't compared a gradient at W with measurement, so the known error doesn't cover it."], "caution": "Some of these results are doubtful; see the notes after them.", "values": {"sites": {"W": {"Vzz_1e21_V_per_m2": 8.86, "asymmetry": 0.08}, "Ni1": {"Vzz_1e21_V_per_m2": 3.5, "asymmetry": 0.58, "Vzz_axis": "along c (towards a neighbouring W)", "isotope": "61Ni", "quadrupole_coupling_size_MHz": 13.7, "highest_NQR_line_MHz": 7.22}, "Ni2": {"Vzz_1e21_V_per_m2": 0.72, "asymmetry": 0.92, "Vzz_axis": "at 17° to its shortest bond (to W)", "isotope": "61Ni", "quadrupole_coupling_size_MHz": 2.8, "highest_NQR_line_MHz": 1.59}, "Rh": {"Vzz_1e21_V_per_m2": -2.04, "asymmetry": 0.6}}}, "structure": {"cell": {"a": 9.139, "b": 4.222, "c": 5.173}, "sites": [["W", "4c", 0.0774, 0.25, 0.2462], ["Ni", "4c", 0.0811, 0.25, 0.7582], ["Ni", "4c", 0.3367, 0.25, 0.4972], ["Rh", "4c", 0.331, 0.25, 0.9998]], "relaxed_in": "r²SCAN", "starting_structure": "a guess, made by putting other elements into another crystal's structure, and relaxing or resizing it with learned potentials"}, "ground_state": {"method": "r²SCAN", "program": "our DFT code", "energy_above_hull_meV_per_atom": 0, "magnetic_order": "none"}, "notes_on_the_results": {"notes": ["At Ni2, a coarser mesh of k-points changes the gradient by 6%.", "By Löwdin's projections, Ni1's d orbitals hold 8.81 electrons, and dxy + dx²−y² − (dxz + dyz)/2 − dz² is +0.07, with z along the axis of Vzz; Ni2's d orbitals hold 8.78 electrons, and dxy + dx²−y² − (dxz + dyz)/2 − dz² is 0.00, with z along the axis of Vzz. These counts move charge from anions to cations, so they compare only between sites with like neighbours, and to about 0.03 electron. A positive imbalance makes Vzz more positive, but uneven p orbitals, which aren't counted, often outweigh it.", "The gradient at Ni1 and Ni2 is less sure than the known error says. In our repeats of gradients over 0.3 × 10²¹ V/m² that passed our other checks, our DFT code's and VASP's sizes differed by over a quarter at 17 of 48 sites of Ni and 12 of 44 of Ir, against 4% of all others.", "At W and Rh, a coarser mesh of k-points may change the gradient by up to a quarter, or by 0.04 × 10²¹ V/m² where it is small.", "Where the asymmetry is near 1, Vzz's sign and axis say little."]}, "run_times": {"this_property": ["Our DFT code, r²SCAN single point with electric field gradients, 2 runs (16 atoms): 20 s (448 k-points) and 31 s (900 k-points) on 16 vCPUs (AMD EPYC).", "Our DFT code, r²SCAN single point (16 atoms, 448 k-points): 26 s on 16 vCPUs (AMD EPYC).", "Together these used 21 vCPU-minutes."]}}